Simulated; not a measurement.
{"formula": "Hg2CdS3", "space_group": "Cmc2_1", "property": "spontaneous polarisation and its reversal", "method": {"name": "r²SCAN+rVV10, by the Berry phase along a path from a relaxed non-polar structure, at 0 K", "program": "Our DFT code, with our own scripts for that structure, the path, the branch and the barrier", "known_error": "In our tests on 22 ferroelectric phases, the polarisation at 0 K was typically 28% from the one measured at finite temperature and usually too high, by half or more in all five with barriers under 5 meV per atom. At worst it was 6.6 times the measured one in SrBi₂Ta₂O₉ and 3.5 times in Sn₂P₂S₆, or 1.9 and 2.3 times other published values, which we took up only after seeing those misses. No measurement tests the barrier or the field."}, "notes": ["The polarisation is the change from the reference, a non-polar structure halfway to the reversed crystal, on the one branch that the Berry phase follows over 7 points of a path from there to the crystal, which are interpolated and not relaxed. It is the charge that this route carries, and one that moves other atoms, or turns whole molecules, can give another size or the opposite sign.", "The reference was relaxed with its symmetry held, and is given with its own axes, origin and order of sites.", "The shifts of the crystal's sites run from the reference to the crystal, and are measured from the mean of the S atoms.", "The reference is the top of the path. Another route could be easier.", "The ideal field comes from the path's steepest slope of the energy against the polarisation, with the whole crystal turning over at once. Real crystals switch at far lower fields, by moving the walls between domains, if they don't break down first.", "Of six far references that were found, DFT was given only the two that a learned potential, PET-OMat, chose after relaxing each itself. No value here is the potential's.", "Spin–orbit coupling, which the path leaves out, may narrow the gap along it, and if it closes the gap the polarisation doesn't hold.", "The tests that give the known error had no compound of Hg.", "The remaining notes are on the crystal's structure and ground state.", "The ground state's two gaps alone don't show whether spin–orbit coupling has inverted the bands."], "caution": "Some of these results are doubtful; see the notes after them.", "values": {"spontaneous_polarisation_μC_per_cm2": 52.5, "switching_barrier_upper_bound_meV_per_atom": 83.5, "polar_well_depth_upper_bound_meV_per_atom": 83.5, "ideal_switching_field_upper_bound_MV_per_cm": 17.2, "its_components_along_the_axes_μC_per_cm2": {"c": -52.5}, "quanta_between_branches_μC_per_cm2": {"c": 35.7}, "shifts_along_the_polarisation_Å": {"Hg": 0.84, "Cd": 0.85, "S1": -0.01, "S2": 0.01}, "reference_band_gap_eV": 0.34, "reference_energy_above_the_crystal_meV_per_atom": 83.5, "reference_structure": {"space_group": "Cmcm", "cell": {"a": 13.031, "b": 7.53, "c": 6.033}, "sites": [["Hg", "8g", 0.1674, 0.1665, 0.25], ["Cd", "4c", 0, 0.6672, 0.25], ["S", "4c", 0, 0.334, 0.25], ["S", "8g", 0.1663, 0.8336, 0.25]]}}, "structure": {"cell": {"a": 12.475, "b": 7.204, "c": 6.789}, "sites": [["Hg", "8b", 0.1667, 0.1674, 0], ["Cd", "4a", 0, 0.3338, 0.4987], ["S", "4a", 0, 0.3359, 0.1254], ["S", "8b", 0.1655, 0.1673, 0.6227]], "relaxed_in": "r²SCAN+rVV10", "starting_structure": "a calculated one from the Alexandria database"}, "ground_state": {"method": "r²SCAN+rVV10", "program": "our DFT code", "energy_above_hull_meV_per_atom": 32, "magnetic_order": "none"}, "repeats": [{"of": "a switching path", "report": ["Spontaneous polarisation, by VASP with r²SCAN+rVV10, on the crystal relaxed again in that code: 52.6 μC/cm², along −c. A non-polar structure, halfway to the reversed crystal, was relaxed with its symmetry held, and the Berry phase was followed over 7 points on a path from it to the crystal. The value is the charge that this route carries, and one that moves other atoms, or turns whole molecules, can give another size or the opposite sign.", "The reference, printed below with its own axes, origin and order of sites, has space group Cmcm and 24.68 Å³ per atom, and lies 84.5 meV per atom above the crystal (507 per formula unit), so the polar well is at most that deep.", "{\"group\": \"Cmcm\", \"cell\": {\"a\": 13.02, \"b\": 7.524, \"c\": 6.047}, \"sites\": [[\"Hg\", \"8g\", 0.1674, 0.1665, 0.25], [\"Cd\", \"4c\", 0, 0.6672, 0.25], [\"S\", \"4c\", 0, 0.334, 0.25], [\"S\", \"8g\", 0.1663, 0.8336, 0.25]]}", "From the reference to the crystal, the crystal's sites move along the polarisation by Hg +0.84, Cd +0.85, S1 −0.01 and S2 +0.01 Å, measured from the mean of the S atoms.", "Barrier to reversal: 84.5 meV per atom, since the reference is the top of the path. Another route could be easier.", "Ideal switching field: 17.2 MV/cm, from the path's steepest slope of the energy against the polarisation, with the whole crystal turning over at once. Real crystals switch at far lower fields, by moving the walls between domains, if they don't break down first.", "It has a gap at every point that was calculated on the path, and the reference's gap in r²SCAN+rVV10 is 0.35 eV.", "Only the references that set the first code's values were calculated."], "run_times": {"this_calculation": ["The learned potential PET-OMat, finite-difference Hessian to precondition DFT's relaxation, 4 runs (12 atoms): 8 to 12 s each on 4 vCPUs, summing to 40 s."]}}], "notes_on_the_results": {"notes": ["The path has a gap at every point that was calculated.", "The search went on to far references, which take a large shear, or a shift of over 1.2 Å for some atom or 0.56 Å as a root mean square. Their paths' values are printed only for comparison, since a real crystal may well not switch by so long a route.", "A far one, in space group C2/c, lies 189 meV per atom above the crystal. Its unrelaxed path's barrier is 189 meV per atom, and it carries 18.8 μC/cm².", "The remaining notes are on the crystal's structure and ground state.", "In r²SCAN+rVV10, a gap as narrow as this crystal's is often half the real one, or less."]}, "run_times": {"this_property": ["Our DFT code, r²SCAN+rVV10 relaxation, 8 runs (12 atoms): from 6 s (72 k-points, 2 steps) to 52 s (64 k-points, 21 steps) on 16 vCPUs (AMD EPYC), summing to 2.1 min.", "Our DFT code, r²SCAN+rVV10 single point with band energies, 2 runs (12 atoms): 6 s (30 k-points, bands at 75 k-points) and 8 s (80 k-points, bands at 84 k-points) on 16 vCPUs (AMD EPYC).", "Our DFT code, r²SCAN+rVV10 single point with band energies, 2 runs (12 atoms): 7 s (30 k-points, bands at 5 k-points) and 11 s (80 k-points, bands at 8 k-points) on 4 vCPUs (AMD EPYC).", "Our DFT code, r²SCAN+rVV10 single point with Berry-phase polarisation, 8 runs (12 atoms): from 59 s (5×5×5 k-mesh) to 84 s (150 k-points) on 4 vCPUs (AMD EPYC), summing to 10 min.", "Our DFT code, r²SCAN+rVV10 single point with Berry-phase polarisation, 9 runs (12 atoms, 5×5×5 k-mesh): 28 to 45 s each on 16 vCPUs (AMD EPYC), summing to 5.5 min.", "The learned potential PET-OMat, screening of polarisation-switching paths (12 atoms, 6 paths): 27 s on 4 vCPUs (Intel Xeon).", "Our DFT code, r²SCAN+rVV10 single point (12 atoms, 150 k-points): 10 s on 16 vCPUs (AMD EPYC).", "Together these used 2.9 vCPU-hours."]}}